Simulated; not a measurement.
{"formula": "CsBeH3", "space_group": "C2/m", "property": "electric field gradients and quadrupole couplings", "method": {"name": "r²SCAN", "program": "dft", "known_error": "In our tests on 74 crystals, 83 quadrupole couplings of various elements lay typically 10% from the measured ones, and within 25% four times in five, though small ones can be far off."}, "notes": ["The gradients are for atoms at rest. Vzz is the tensor's principal value of largest size. A coupling is the size of eQVzz/h, for the isotope's tabulated quadrupole moment Q (Stone, IAEA, INDC(NDS)-0833, 2021). A site's number counts its element's sites in the structure's order.", "Our tests had no ²H.", "The remaining notes are on the crystal's structure and ground state.", "The gap in r²SCAN is typically 20 to 30% too narrow, by our tests."], "caution": "Some of these results are doubtful; see the notes after them.", "structure": {"cell": {"a": 9.689, "b": 7.237, "c": 4.843, "beta": 92.97}, "sites": [["Cs", "4i", 0.1864, 0, 0.3304], ["Be", "4g", 0, 0.3557, 0], ["H", "4i", 0.4156, 0, 0.8482], ["H", "8j", 0.082, 0.2476, 0.8266]], "relaxed_in": "r²SCAN", "starting_structure": "a guess, made by putting other elements into another crystal's structure, and relaxing or resizing it with learned potentials"}, "values": {"sites": {"Cs": {"Vzz_1e21_V_per_m2": -3.59, "asymmetry": 0.92, "isotope": "133Cs", "quadrupole_coupling_size_MHz": 0.298, "highest_NQR_line_MHz": 0.058}, "Be": {"Vzz_1e21_V_per_m2": 0.68, "asymmetry": 0.34, "Vzz_axis": "at 89° to the line to its nearest atom, an H", "isotope": "9Be", "quadrupole_coupling_size_MHz": 0.863, "highest_NQR_line_MHz": 0.44}, "H1": {"Vzz_1e21_V_per_m2": -0.72, "asymmetry": 0.24, "isotope": "2H", "quadrupole_coupling_size_MHz": 0.05, "highest_NQR_line_MHz": 0.04}, "H2": {"Vzz_1e21_V_per_m2": 0.91, "asymmetry": 0.04, "isotope": "2H", "quadrupole_coupling_size_MHz": 0.063, "highest_NQR_line_MHz": 0.048}}}, "ground_state": {"method": "r²SCAN", "program": "dft", "energy_above_hull_meV_per_atom": 0, "magnetic_order": "none"}, "notes_on_the_results": {"notes": ["Where the asymmetry is near 1, Vzz's sign and axis say little."]}, "run_times": {"this_property": ["r²SCAN single point with electric field gradients (10 atoms, 216 k-points): 7 s on 4 vCPUs (Intel Xeon)."]}}